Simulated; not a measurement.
{"formula": "La3InS6", "space_group": "P2_12_12", "property": "surface energy and band edges", "of": {"face": "(2 1 0)", "terminations": ["LaS, with 2 S at 0.25 Å beneath it as cut", "LaS2, with S at 0.25 Å beneath it as cut"]}, "method": {"name": "r²SCAN on a slab", "program": "dft"}, "notes": ["The cut breaks 14.0 La–S (2.90 to 3.22 Å) and 1.3 In–S (2.50 to 2.62 Å) bonds per nm², for the two new faces together.", "The slab's two sides differ, so its energy and stress are their means, and any pair of numbers is in the order of the terminations.", "The slab is bare and stoichiometric. A learned potential (PET-OMat) chose its cut and starting positions, from which r²SCAN relaxed it, with its middle held.", "The remaining notes are on the crystal's structure and ground state.", "The gap in r²SCAN is typically 20 to 30% too narrow, by our tests."], "caution": "Some of these results are doubtful; see the notes after them.", "values": {"mean_surface_energy_J_per_m2": null, "ionisation_energy_eV": null, "electron_affinity_eV": null}, "structure": {"cell": {"a": 14.012, "b": 17.003, "c": 4.09}, "sites": [["La", "4c", 0.0355, 0.2203, 0.2474], ["La", "4c", 0.1914, 0.6421, 0.2463], ["La", "4c", 0.2486, 0.3899, 0.2427], ["In", "2a", 0, 0, 0.9244], ["In", "2b", 0, 0.5, 0.7462], ["S", "4c", 0.0193, 0.3984, 0.2461], ["S", "4c", 0.103, 0.912, 0.2628], ["S", "4c", 0.1058, 0.1068, 0.7489], ["S", "4c", 0.114, 0.7432, 0.7476], ["S", "4c", 0.1767, 0.2823, 0.7447], ["S", "4c", 0.1861, 0.5168, 0.7459]], "relaxed_in": "r²SCAN", "starting_structure": "a measured one from the Crystallography Open Database", "slab": {"atoms": 80, "thickness_A": 13.0, "surface_cell": {"a": 4.09, "b": 36.78, "gamma": 90.0}}}, "ground_state": {"method": "r²SCAN", "program": "dft", "energy_above_hull_meV_per_atom": 0, "magnetic_order": "none"}, "notes_on_the_results": {"notes": ["More than 3.5 Å below the face, neighbouring atoms move 0.7 Å against each other as the slab relaxes, so it may no longer be a piece of this crystal. So its figures are unreliable, and none is given as a value."], "on_the_method": {"known_error": "None applies, since it gives no value."}}, "run_times": {"this_property": ["The learned potential PET-OMat, first guess at the structure, which DFT may not use (40 atoms): 11 s on 4 vCPUs (AMD EPYC).", "The learned potential PET-OMat, screening and relaxations of candidate slabs, 5 runs: from 96 s (at most 128 atoms, 1 face) to 8.1 min (at most 128 atoms, 12 faces) on 16 vCPUs, summing to 16 min.", "r²SCAN relaxation in a fixed cell, 5 runs (4 k-points, cell with vacuum): from 32 s (40 atoms, 5 steps) to 4.4 min (160 atoms, 7 steps) on 16 vCPUs (AMD EPYC), summing to 10 min.", "r²SCAN single point, 19 runs: from 19 s (40 atoms, 20 k-points) to 6.4 min (80 atoms, 42 k-points, cell with vacuum) on 16 vCPUs (AMD EPYC), summing to 34 min.", "r²SCAN single point (40 atoms, 15 k-points): 40 s on 4 vCPUs (AMD EPYC).", "r²SCAN single point, 3 runs (cell with vacuum): from 6.0 min (120 atoms, 28 k-points) to 8.3 min (160 atoms, 21 k-points) on 32 vCPUs (AMD EPYC), summing to 20 min.", "r²SCAN single point with band energies, 3 runs: from 21 s (40 atoms, 24 k-points, bands at 1 k-point) to 7.0 min (160 atoms, 6 k-points, bands at 14 k-points, cell with vacuum) on 16 vCPUs (AMD EPYC), summing to 11 min.", "r²SCAN single point with band energies (40 atoms, 10 k-points, bands at 1 k-point): 38 s on 4 vCPUs (AMD EPYC).", "HSE06 single point (40 atoms, 6 k-points): 37 s on 32 vCPUs (AMD EPYC).", "HSE06 single point (80 atoms, 2 k-points, cell with vacuum): 2.5 min on 16 vCPUs (AMD EPYC).", "Together these used 31 vCPU-hours.", "These runs were for 6 cuts of its faces together."]}}